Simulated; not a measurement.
{"formula": "Ca4Rh", "space_group": "Cmce", "property": "one free layer's structure and bands, and the energy to peel it off the crystal", "method": {"name": "r²SCAN+rVV10", "program": "dft", "known_error": "In our tests its exfoliation energies lay within the wide scatter of measurements for three crystals and 35% under the one measurement for a fourth, and of gapless layers only graphene has been compared, whose work function it put 0.3 eV too low."}, "notes": ["The layer's values leave out spin–orbit coupling.", "The layer was relaxed with about 14 Å of vacuum between its images, keeping its symmetry, and wasn't tested for distortions or unstable vibrations. Its cell is converged to about 0.3% by its stress, with any steps made between relaxations in fixed cells.", "The space group and the ground state are the bulk crystal's, as are the sizes of the errors in the later notes, though their warnings about the method hold for the layer too."], "caution": "Some of these results are doubtful; see the notes after them.", "values": {"exfoliation_energy_meV_per_Å2": 56.8, "exfoliation_energy_meV_per_atom": 293, "exfoliation_energy_from_a_better_stacking_meV_per_Å2": 57.2, "layer_band_gap_eV": 0.0, "layer_states_at_fermi_level_per_eV_per_atom": 0.61, "layer_work_function_eV": 2.81, "layer_magnetic_order": "none", "layer_thickness_between_outermost_nuclei_Å": 4.31, "layer_strain_when_freed_percent": {"least": 0.5, "greatest": 0.9}, "layer_spacing_in_the_crystal_Å": 6.8, "shortest_contact_between_layers_Å": 4.0}, "structure": {"free_layer": {"layer_group_in_its_standard_setting": "pman", "cell": {"a": 6.559, "b": 7.983, "gamma": 90.0}, "columns": ["element", "x", "y", "height_Å"], "atoms": [["Ca", 0.7402, 0.5, -2.154], ["Ca", 0.7598, 0.0, -2.154], ["Ca", 0.25, 0.25, -1.067], ["Ca", 0.25, 0.75, -1.067], ["Ca", 0.75, 0.25, 1.067], ["Ca", 0.75, 0.75, 1.067], ["Ca", 0.2402, 0.0, 2.154], ["Ca", 0.2598, 0.5, 2.154], ["Rh", 0.0, 0.0, 0.0], ["Rh", 0.5, 0.5, 0.0]], "relaxed_in": "r²SCAN+rVV10"}, "bulk_crystal": {"cell": {"a": 7.911, "b": 13.605, "c": 6.525}, "sites": [["Ca", "8e", 0.25, 0.0803, 0.25], ["Ca", "8f", 0, 0.1639, 0.7625], ["Rh", "4a", 0, 0, 0]], "relaxed_in": "r²SCAN+rVV10", "starting_structure": "a calculated one from the Alexandria database"}}, "ground_state": {"method": "r²SCAN+rVV10", "program": "dft", "energy_above_hull_meV_per_atom": 37, "magnetic_order": "none"}, "notes_on_the_results": {"notes": ["By an estimate from runs of rigid layers, the crystal would gain 0.4 meV/Å² by sliding its layers to another stacking.", "The shortest contact between the crystal's layers is Ca–Ca, which may be partly a chemical bond, unlike those in the van der Waals crystals of our tests."]}, "run_times": {"this_property": ["r²SCAN+rVV10 single point, 11 runs (10 atoms): from 12 s (63 k-points, cell with vacuum) to 1.9 min (63 k-points, spin-polarised, cell with vacuum) on 16 vCPUs, summing to 7.6 min.", "r²SCAN+rVV10 relaxation in a fixed cell, 4 runs (10 atoms, 63 k-points, cell with vacuum): from 14 s to 17 s (both of those: 3 steps) on 16 vCPUs (AMD EPYC), summing to 61 s.", "r²SCAN+rVV10 single point with band energies (10 atoms, 63 k-points, bands at 78 k-points, cell with vacuum): 28 s on 16 vCPUs (AMD EPYC).", "Together these used 2.4 vCPU-hours."]}}